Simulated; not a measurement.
{"formula": "AgSe2Br6", "space_group": "P-1", "property": "magnetic ground state among collinear orders", "method": {"name": "r²SCAN+rVV10", "program": "dft", "known_error": "On insulators without a U in our tests, it told rightly whether a magnet has a net moment or is an antiferromagnet in 124 of 135, missed measured ordered moments by 0.4 μB on average, and gave an order to 9 of 22 that really have none. Its competing phases and elements may have used any of our builds. Put on one zero, their energies agreed within 0.13 meV per atom in nine of ten, but about one magnetic run in fifty ended in another state."}, "notes": ["The moments are spins alone, and a site's is that within a sphere whose radius is about 0.4 of its atom's shortest bond.", "A label such as Br3 counts that element's sites, in the structure's order."], "caution": "Some of these results are doubtful; see the notes after them.", "values": {"magnetic_order": "antiferromagnetic", "kind_of_order_is_decided_in_this_method": true, "net_moment_μB_per_formula_unit": 0.0, "site_moments_μB": {"Ag": [0.17, -0.17], "Se": [0.09, -0.09], "Br3": [0.07, -0.07]}, "list_of_orders": [{"order": "the ground state's order (spins opposed in all of the Ag–Ag pairs at 4.16 Å and none at 7.81 Å)", "energy_meV_per_magnetic_atom": -14.1}, {"order": "spins opposed in none of the Ag–Ag pairs at 4.16 Å and all at 7.81 Å", "energy_meV_per_magnetic_atom": -6.8}, {"order": "spins opposed in all of the Ag–Ag pairs at 4.16 Å and all at 7.81 Å", "energy_meV_per_magnetic_atom": -6.0}, {"order": "no moments", "energy_meV_per_magnetic_atom": 0}]}, "structure": {"cell": {"a": 4.161, "b": 7.791, "c": 8.819, "alpha": 102.39, "beta": 102.7, "gamma": 89.03}, "sites": [["Ag", "1a", 0, 0, 0], ["Se", "2i", 0.3503, 0.2366, 0.2357], ["Br", "2i", 0.0763, 0.4961, 0.2098], ["Br", "2i", 0.2533, 0.1966, 0.4757], ["Br", "2i", 0.3396, 0.1517, 0.8481]], "relaxed_in": "r²SCAN+rVV10", "starting_structure": "a calculated one, made by putting other elements into a structure from the Materials Project or the Crystallography Open Database and relaxing it with the learned potential PET-OMat"}, "ground_state": {"method": "r²SCAN+rVV10", "program": "dft", "energy_above_hull_meV_per_atom": 35}, "notes_on_the_results": {"notes": ["By their coarse meshes of k-points, the list's energies can be several meV off.", "Spins are opposed in all of the Ag–Ag pairs at 4.16 Å. The spins form alternating (1 0 −1) layers, 4.0 Å apart.", "This is the lowest state found from 13 collinear starts. The list's distances and energies, per Ag, are from rougher runs with fewer k-points, on the structure relaxed from parallel spins. With the two compared states relaxed and with the full k-points, this state lies 16.7 meV per Ag below the state without moments.", "In r²SCAN+rVV10, a gap as narrow as this crystal's is often half the real one, or less."]}}